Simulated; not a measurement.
{"formula": "Ba2PdPtZn6", "space_group": "Fm-3m", "property": "electric field gradients and quadrupole couplings", "method": {"name": "r²SCAN", "program": "dft", "known_error": "In our tests on 74 crystals, 83 quadrupole couplings of various elements lay typically 10% from the measured ones, and within 25% four times in five, though small ones can be far off."}, "notes": ["The gradients are for atoms at rest. Vzz is the tensor's principal value of largest size. A coupling is the size of eQVzz/h, for the isotope's tabulated quadrupole moment Q (Stone, IAEA, INDC(NDS)-0833, 2021).", "Spin–orbit coupling is left out, which can move the gradients at and beside Pt. In our tests it moved some heavy elements' by next to nothing, and Bi's in Bi₂Se₃ by over half."], "structure": {"cell": {"a": 9.778}, "sites": [["Ba", "8c", 0.25, 0.25, 0.25], ["Pd", "4a", 0, 0, 0], ["Pt", "4b", 0.5, 0.5, 0.5], ["Zn", "24e", 0.2493, 0, 0]], "relaxed_in": "r²SCAN", "starting_structure": "a calculated one from the Alexandria database"}, "values": {"sites": {"Ba": {"Vzz_1e21_V_per_m2": 0.0}, "Pd": {"Vzz_1e21_V_per_m2": 0.0}, "Pt": {"Vzz_1e21_V_per_m2": 0.0}, "Zn": {"Vzz_1e21_V_per_m2": -14.0, "asymmetry": 0.0, "Vzz_axis": "along ⟨100⟩ (along its bonds to Pd and Pt)", "isotope": "67Zn", "quadrupole_coupling_size_MHz": 41.3, "highest_NQR_line_MHz": 12.4}}}, "ground_state": {"method": "r²SCAN", "program": "dft", "energy_above_hull_meV_per_atom": 51, "magnetic_order": "none"}, "notes_on_the_results": {"notes": ["Among the atoms of Zn, Vzz lies along 3 different directions."]}, "run_times": {"this_property": ["r²SCAN single point with electric field gradients (10 atoms, 12×12×12 k-mesh): 10 s on 16 vCPUs (AMD EPYC).", "r²SCAN single point with electric field gradients (10 atoms, 9×9×9 k-mesh): 17 s on 4 vCPUs (AMD EPYC).", "Together these used 3.8 vCPU-minutes."]}}